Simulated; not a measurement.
{"formula": "Ag", "space_group": "Fm-3m", "property": "sound speeds, the Debye temperature, and rough estimates of the thermal conductivity", "method": {"name": "Christoffel's equation for sound, starting from the crystal as relaxed in r²SCAN+D3", "program": "dft", "run_in": "r²SCAN+D3", "by_quantity": ["Debye temperature, longitudinal speed of sound, transverse speed of sound: r²SCAN+D3, from the elastic constants"], "in_general": "The elastic constants, from strained cells in the ground state's own method, give the speeds and the Debye temperature. Cahill's model gives the conductivity of a glass, and Slack's formula a rough one for the crystal, with no scattering calculated and the anharmonicity guessed from Poisson's ratio. In our test on 51 measured crystals, with r²SCAN's elastic constants, Slack's was typically off by a factor of 2.6, either way. The ground state's own program gives the stresses. Our own scripts fit the elastic constants to them, and apply the published formulas."}, "structure": {"cell": {"a": 4.071}, "sites": [["Ag", "4a", 0, 0, 0]], "relaxed_in": "r²SCAN+D3", "starting_structure": "a measured one from the Crystallography Open Database"}, "values": {"longitudinal_sound_speed_of_a_polycrystal_in_km/s": 3.85, "shear_sound_speed_of_a_polycrystal_in_km/s": 1.76, "Debye_mean_of_the_sound_speeds_in_km/s": 1.96, "highest_sound_speed_in_any_direction_in_km/s": 4.13, "lowest_sound_speed_in_any_direction_in_km/s": 1.27, "acoustic_impedance_of_a_polycrystal_in_MRayl": 40.9, "Debye_temperature_from_the_elastic_constants_in_K": 227, "least_lattice_thermal_conductivity_at_300_K_by_Cahill's_model_in_W/(m_K)": 0.59, "lattice_thermal_conductivity_at_300_K_by_Slack's_formula_in_W/(m_K)": null}, "notes_on_the_results": {"notes": ["Sound, from the elastic constants by the DFT code's r²SCAN+D3: in a polycrystal 3.85 km/s lengthwise and 1.76 in shear, from a bulk modulus of 113 GPa, a shear modulus of 33.0 GPa and a density of 10.62 g/cm³. Its acoustic impedance is 40.9 MRayl.", "The three waves' speeds in km/s are 3.58, 2.19 and 2.19 along a. Over all directions they range from 1.27 to 4.13.", "Debye temperature: 227 K, from a mean speed of 1.96 km/s, which is over the single crystal's directions and weights the slowest waves most.", "Cahill's model gives 0.59 W/(m K) at 300 K for the conductivity that its lattice would have as a glass, which is roughly the least that it could have.", "In r²SCAN+D3 it is a metal, whose electrons carry and scatter heat, so Slack's estimate is left out."]}, "run_times": {"this_calculation": ["r²SCAN+D3 relaxation in a fixed cell for the elastic constants, 2 runs (1 atom, 28×28×28 k-mesh, 1 step): 6 to 7 s each on 16 vCPUs (AMD EPYC)."]}}